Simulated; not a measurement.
{"material": "Ga on O-terminated diamond(111)", "family": "contacts to diamond", "design": {"semiconductor": "diamond", "face": "(111)", "contact": "Ga", "termination": "O"}, "name": "Ga on O-terminated diamond(111)", "semiconductor": "diamond", "semiconductor_face": "(111)", "contact": "Ga", "contact_structure": "α-gallium", "contact_space_group": "Cmce", "spin": "none, so any magnetic order is left out", "terminating_element": "O", "segregated_element": null, "method": "Periodic cells of alternating semiconductor and contact, each with two interfaces and its own orientation of the contact, which takes the strain. The learned potential PET-MAD chose each cell's endings and arrangement. Our DFT code then relaxed all but the semiconductor's middle in r²SCAN (PAW, 480 eV). A barrier joins r²SCAN's Fermi level to the bulk's HSE06 band edges through the electrostatic potential in that middle, with spin–orbit coupling in the valence edge. It and the interface energy are means of the cell's two interfaces. The interface energy is against the bulk semiconductor and the strained contact, whose strain energy is the learned potential's, at the chemical potentials given, which are in the middle of any range that is left free, and against the pure element for any added atoms. That with no reservoir has each cell at the potentials that favour it least, of those that the two crystals allow. A relaxation has settled once its forces are under 0.12 eV/Å and the next step promises under 0.03 eV, or once they are under 0.35 eV/Å and two steps have gained under 0.03 eV.", "check_against_measurements": {"summary": "This method failed its comparison with measurements on such contacts. Against published hole barriers of 38 contacts on bare or terminated diamond, it was 0.62 eV off (root mean square), and 0.31 eV too high on average. The difference between two contacts or terminations was 0.66 eV off, which ties with the 0.67 eV of predicting none. Compounds and interface energies are unchecked. That comparison came before terminated faces were made to keep their order, and a rerun of most of those cases was no better. The calculated gap is 5.30 eV, against a measured 5.47 (as quoted by Baumann and Nemanich, Journal of Applied Physics 83, 2072, 1998). So these values are this method's, and aren't known to be a real contact's.", "properties": {}}, "notes": ["the interface energy includes the added atoms' binding, against their own gas or crystal, so it can be negative", "every interface is clean and at 0 K; the search lets the outer 3 to 4 Å of each crystal mix, which for a reactive metal can take up most or all of the contact, as that may be only 11 Å thick", "the search is short and can miss the lowest arrangement, and the barriers have no image lowering or band bending", "the k-mesh is shifted to leave out the zone's centre, so states at a band's very edge aren't sampled; a negative barrier means that the Fermi level lies in the band, and its size is rough", "VASP supplied the band edges' small steps from the k-mesh to the true extrema, and the spin–orbit shift", "each face has one terminating atom for each of its outer atoms, and the search favoured arrangements that keep that layer on it under the contact"], "electron_barrier_eV": 3.97, "hole_barrier_eV": 1.33, "hse06_band_gap_eV": 5.3, "interface_energy_J_per_m2": -3.83, "interface_energy_with_no_reservoir_J_per_m2": -3.83, "values_are": "means over the cells", "cells_without_a_result": 0, "barrier_standard_error_eV": 0.26, "barrier_standard_error_is": "from the 0.52 eV by which such a contact's cells usually scatter", "chemical_potentials_against_the_elements_eV": {"C": 0.0, "Ga": 0.0}, "cells": [{"contact_face": "(111)", "contact_strains_percent": [6.0, -1.1], "area_angstrom2": 27.4, "formula": "C100Ga18O10", "electron_barrier_eV": 3.99, "hole_barrier_eV": 1.31, "interface_energy_J_per_m2": -4.02, "k_mesh": [6, 4, 1], "largest_force_eV_per_angstrom": 0.121, "relaxation_settled": true, "thickest_mixed_layer_angstrom": 0.0, "contact_atoms": 18, "contact_atoms_over_3.6_angstrom_from_the_semiconductors": 12, "structure_from_the_learned_potential": {"lattice_angstrom": [[0.0, 4.361, 0.0], [-6.294, -2.18, 0.0], [-0.129, 2.273, 35.308]], "species": ["Ga", "Ga", "Ga", "Ga", "Ga", "O", "O", "O", "O", "O", "C", "C", "C", "C", "C", "C", "C", "C", "C", "C", "C", "C", "C", "C", "C", "C", "C", "C", "C", "C", "C", "C", "C", "C", "C", "C", "C", "C", "C", "C", "C", "C", "C", "C", "C", "C", "C", "C", "C", "C", "C", "C", "C", "C", "C", "C", "C", "C", "C", "C", "C", "C", "C", "C", "C", "C", "C", "C", "C", "C", "C", "C", "C", "C", "C", "C", "C", "C", "C", "C", "C", "C", "C", "C", "C", "C", "C", "C", "C", "C", "C", "C", "C", "C", "C", "C", "C", "C", "C", "C", "C", "C", "C", "C", "C", "C", "C", "C", "C", "C", "O", "O", "O", "O", "O", "Ga", "Ga", "Ga", "Ga", "Ga", "Ga", "Ga", "Ga", "Ga", "Ga", "Ga", "Ga", "Ga"], "cartesian_positions_angstrom": [[-4.809, -1.832, -15.569], [-2.357, 1.321, -15.362], [-0.214, 3.038, -13.095], [-4.816, -1.314, -13.088], [-2.505, 1.234, -12.986], [-6.282, -2.068, -11.969], [-5.034, 0.11, -11.964], [-1.272, 2.142, -11.907], [-2.511, -0.173, -11.908], [-3.752, 2.135, -11.919], [-6.287, -2.164, -10.545], [-5.032, 0.015, -10.543], [-2.512, -0.022, -10.54], [-1.261, 2.177, -10.509], [-3.765, 2.176, -10.516], [-5.029, -1.449, -10.028], [-6.29, 0.732, -10.026], [-1.254, 0.724, -10.01], [-3.77, 0.723, -10.015], [-2.514, 2.906, -9.992], [-5.032, -1.447, -8.478], [-6.294, 0.733, -8.477], [-1.26, 0.728, -8.474], [-3.779, 0.724, -8.476], [-2.514, 2.904, -8.466], [-5.036, 1.458, -7.961], [-6.293, -0.725, -7.963], [-3.773, -0.727, -7.954], [-1.256, 3.638, -7.954], [-2.521, 1.451, -7.956], [-6.302, -0.726, -6.42], [-5.042, 1.459, -6.418], [-3.788, -0.726, -6.416], [-1.265, 3.642, -6.415], [-2.519, 1.454, -6.42], [-1.263, 2.188, -5.907], [-5.045, 0.003, -5.907], [-2.528, 0.003, -5.902], [-3.778, 2.18, -5.906], [-6.299, 2.182, -5.9], [-5.038, 0.003, -4.368], [-1.262, 2.183, -4.368], [-2.519, 0.001, -4.362], [-0.001, 0.003, -4.361], [-3.779, 2.181, -4.367], [-5.035, -1.45, -3.854], [-2.52, 2.908, -3.853], [-3.78, 0.728, -3.853], [-0.002, 2.908, -3.854], [-1.26, 0.73, -3.853], [-5.036, -1.454, -2.313], [-2.518, 2.907, -2.313], [-3.777, 0.727, -2.313], [0.0, 2.907, -2.313], [-1.259, 0.727, -2.313], [-3.777, -0.727, -1.799], [-1.259, 3.634, -1.799], [-2.518, 1.454, -1.799], [-5.036, 1.454, -1.799], [0.0, 1.454, -1.799], [-3.777, -0.727, -0.257], [-1.259, 3.634, -0.257], [-2.518, 1.454, -0.257], [-5.036, 1.454, -0.257], [0.0, 1.454, -0.257], [-2.518, 0.0, 0.257], [0.0, 4.361, 0.257], [-1.259, 2.18, 0.257], [-3.777, 2.18, 0.257], [-5.036, 0.0, 0.257], [-2.518, 0.0, 1.799], [0.0, 4.361, 1.799], [-1.259, 2.18, 1.799], [-3.777, 2.18, 1.799], [-5.036, 0.0, 1.799], [-1.259, 0.727, 2.313], [-5.036, -1.454, 2.313], [0.0, 2.907, 2.313], [-2.518, 2.907, 2.313], [-3.777, 0.727, 2.313], [-1.26, 0.728, 3.854], [-5.036, -1.452, 3.853], [0.0, 2.908, 3.853], [-2.52, 2.91, 3.854], [-3.781, 0.727, 3.854], [-3.78, -0.727, 4.371], [-1.259, 3.636, 4.365], [-2.522, 1.455, 4.363], [-6.294, -0.725, 4.367], [-5.036, 1.455, 4.371], [-2.519, 1.454, 5.9], [-1.26, 3.637, 5.902], [-3.775, -0.724, 5.914], [-6.293, -0.727, 5.905], [-5.036, 1.455, 5.913], [-1.259, 2.183, 6.408], [-3.775, 2.178, 6.423], [-0.002, 0.002, 6.424], [-2.517, 0.006, 6.423], [-5.037, -0.002, 6.426], [-1.259, 2.186, 7.936], [-0.001, 0.001, 7.962], [-2.519, 0.002, 7.96], [-3.78, 2.176, 7.973], [-5.034, -0.005, 7.977], [-0.004, 2.91, 8.459], [-2.515, 2.91, 8.455], [-1.259, 0.751, 8.478], [-5.035, -1.467, 8.489], [-3.778, 0.713, 8.491], [-0.011, 2.945, 9.864], [-2.496, 2.947, 9.855], [-1.255, 0.893, 9.846], [-5.035, -1.565, 9.91], [-3.78, 0.615, 9.917], [-1.258, 3.85, 10.928], [-5.243, -0.141, 11.04], [-3.563, 2.057, 11.042], [-1.424, 3.785, 13.3], [-5.282, 0.386, 13.514], [-3.804, 2.459, 13.586], [-1.344, 1.548, 14.481], [-5.116, -0.663, 15.93], [-2.65, 2.657, 16.452], [-1.21, 0.358, 16.824], [-5.043, 1.448, 17.292], [-2.561, 1.467, 18.776], [-6.389, -1.655, 19.675]]}, "structure_relaxed_in_r2scan": {"lattice_angstrom": [[0.0, 4.361, 0.0], [-6.294, -2.18, 0.0], [-0.183, 2.491, 35.524]], "species": ["Ga", "Ga", "Ga", "Ga", "Ga", "O", "O", "O", "O", "O", "C", "C", "C", "C", "C", "C", "C", "C", "C", "C", "C", "C", "C", "C", "C", "C", "C", "C", "C", "C", "C", "C", "C", "C", "C", "C", "C", "C", "C", "C", "C", "C", "C", "C", "C", "C", "C", "C", "C", "C", "C", "C", "C", "C", "C", "C", "C", "C", "C", "C", "C", "C", "C", "C", "C", "C", "C", "C", "C", "C", "C", "C", "C", "C", "C", "C", "C", "C", "C", "C", "C", "C", "C", "C", "C", "C", "C", "C", "C", "C", "C", "C", "C", "C", "C", "C", "C", "C", "C", "C", "C", "C", "C", "C", "C", "C", "C", "C", "C", "C", "O", "O", "O", "O", "O", "Ga", "Ga", "Ga", "Ga", "Ga", "Ga", "Ga", "Ga", "Ga", "Ga", "Ga", "Ga", "Ga"], "cartesian_positions_angstrom": [[-4.782, -1.673, -15.658], [-2.515, 1.28, -15.403], [-0.21, 3.037, -13.068], [-4.82, -1.309, -13.123], [-2.519, 1.236, -13.0], [-6.284, -2.066, -11.968], [-5.041, 0.1, -11.965], [-1.285, 2.136, -11.909], [-2.514, -0.164, -11.909], [-3.764, 2.144, -11.929], [-6.289, -2.164, -10.551], [-5.039, 0.012, -10.55], [-2.52, -0.021, -10.543], [-1.266, 2.175, -10.515], [-3.774, 2.176, -10.527], [-5.034, -1.448, -10.036], [-6.295, 0.734, -10.034], [-1.258, 0.722, -10.018], [-3.779, 0.724, -10.022], [-2.52, 2.903, -9.998], [-5.036, -1.449, -8.485], [-6.294, 0.731, -8.483], [-1.256, 0.723, -8.478], [-3.78, 0.726, -8.481], [-2.519, 2.905, -8.467], [-5.036, 1.456, -7.969], [-6.294, -0.726, -7.968], [-3.778, -0.725, -7.963], [-1.258, 3.633, -7.961], [-2.519, 1.45, -7.962], [-6.293, -0.725, -6.424], [-5.036, 1.455, -6.426], [-3.777, -0.726, -6.422], [-1.257, 3.632, -6.421], [-2.52, 1.451, -6.42], [-1.258, 2.179, -5.908], [-5.036, 0.002, -5.91], [-2.516, -0.002, -5.907], [-3.779, 2.182, -5.909], [-6.293, 2.181, -5.909], [-5.037, -0.0, -4.368], [-1.257, 2.179, -4.368], [-2.518, -0.0, -4.367], [0.001, 0.0, -4.367], [-3.776, 2.18, -4.368], [-5.035, -1.454, -3.854], [-2.516, 2.906, -3.854], [-3.778, 0.727, -3.854], [-0.0, 2.908, -3.853], [-1.258, 0.726, -3.854], [-5.036, -1.454, -2.313], [-2.518, 2.907, -2.313], [-3.777, 0.727, -2.313], [0.0, 2.907, -2.313], [-1.259, 0.727, -2.313], [-3.777, -0.727, -1.799], [-1.259, 3.634, -1.799], [-2.518, 1.454, -1.799], [-5.036, 1.454, -1.799], [0.0, 1.454, -1.799], [-3.777, -0.727, -0.257], [-1.259, 3.634, -0.257], [-2.518, 1.454, -0.257], [-5.036, 1.454, -0.257], [0.0, 1.454, -0.257], [-2.518, 0.0, 0.257], [0.0, 4.361, 0.257], [-1.259, 2.18, 0.257], [-3.777, 2.18, 0.257], [-5.036, 0.0, 0.257], [-2.518, 0.0, 1.799], [0.0, 4.361, 1.799], [-1.259, 2.18, 1.799], [-3.777, 2.18, 1.799], [-5.036, 0.0, 1.799], [-1.259, 0.727, 2.313], [-5.036, -1.454, 2.313], [0.0, 2.907, 2.313], [-2.518, 2.907, 2.313], [-3.777, 0.727, 2.313], [-1.26, 0.728, 3.854], [-5.034, -1.455, 3.854], [-0.0, 2.908, 3.855], [-2.52, 2.908, 3.853], [-3.779, 0.726, 3.854], [-3.777, -0.727, 4.37], [-1.26, 3.635, 4.367], [-2.521, 1.454, 4.366], [-6.292, -0.728, 4.368], [-5.035, 1.452, 4.37], [-2.519, 1.453, 5.906], [-1.258, 3.635, 5.905], [-3.778, -0.73, 5.911], [-6.294, -0.729, 5.908], [-5.036, 1.449, 5.912], [-1.259, 2.182, 6.413], [-3.777, 2.174, 6.429], [0.001, -0.001, 6.425], [-2.519, 0.001, 6.42], [-5.036, -0.006, 6.43], [-1.256, 2.181, 7.942], [0.001, 0.0, 7.967], [-2.518, 0.001, 7.961], [-3.776, 2.171, 7.979], [-5.04, -0.01, 7.98], [-0.004, 2.908, 8.47], [-2.509, 2.909, 8.458], [-1.258, 0.746, 8.488], [-5.032, -1.47, 8.494], [-3.782, 0.706, 8.491], [-0.015, 2.942, 9.871], [-2.493, 2.949, 9.852], [-1.263, 0.887, 9.855], [-5.028, -1.561, 9.909], [-3.79, 0.61, 9.908], [-1.257, 3.844, 10.944], [-5.251, -0.151, 11.064], [-3.562, 2.043, 11.012], [-1.24, 3.756, 13.345], [-5.267, 0.17, 13.596], [-3.845, 2.287, 13.452], [-1.527, 1.532, 14.505], [-5.081, -0.593, 16.093], [-2.652, 2.722, 16.637], [-1.251, 0.437, 16.819], [-5.114, 1.554, 17.354], [-2.405, 1.632, 18.954], [-6.384, -1.303, 20.018]]}}, {"contact_face": "(111)", "contact_strains_percent": [6.0, -1.1], "area_angstrom2": 27.4, "formula": "C90Ga18O10", "electron_barrier_eV": 3.98, "hole_barrier_eV": 1.31, "interface_energy_J_per_m2": -4.01, "k_mesh": [6, 4, 1], "largest_force_eV_per_angstrom": 0.191, "relaxation_settled": true, "thickest_mixed_layer_angstrom": 0.0, "contact_atoms": 18, "contact_atoms_over_3.6_angstrom_from_the_semiconductors": 12, "structure_from_the_learned_potential": {"lattice_angstrom": [[0.0, 4.361, 0.0], [-6.294, -2.18, 0.0], [-1.139, -1.55, 33.259]], "species": ["Ga", "Ga", "Ga", "Ga", "Ga", "O", "O", "O", "O", "O", "C", "C", "C", "C", "C", "C", "C", "C", "C", "C", "C", "C", "C", "C", "C", "C", "C", "C", "C", "C", "C", "C", "C", "C", "C", "C", "C", "C", "C", "C", "C", "C", "C", "C", "C", "C", "C", "C", "C", "C", "C", "C", "C", "C", "C", "C", "C", "C", "C", "C", "C", "C", "C", "C", "C", "C", "C", "C", "C", "C", "C", "C", "C", "C", "C", "C", "C", "C", "C", "C", "C", "C", "C", "C", "C", "C", "C", "C", "C", "C", "C", "C", "C", "C", "C", "C", "C", "C", "C", "C", "O", "O", "O", "O", "O", "Ga", "Ga", "Ga", "Ga", "Ga", "Ga", "Ga", "Ga", "Ga", "Ga", "Ga", "Ga", "Ga"], "cartesian_positions_angstrom": [[-5.272, 0.41, -13.511], [-1.418, 3.797, -13.313], [-3.567, 2.048, -11.026], [-5.241, -0.149, -11.032], [-1.26, 3.842, -10.939], [-3.779, 0.61, -9.905], [-5.03, -1.564, -9.896], [-1.258, 0.889, -9.865], [-2.497, 2.947, -9.857], [-0.014, 2.945, -9.867], [-1.258, 0.749, -8.494], [-3.782, 0.713, -8.484], [-5.028, -1.468, -8.479], [-2.514, 2.912, -8.46], [-6.294, 0.732, -8.463], [-2.52, 1.454, -7.965], [-6.289, -0.727, -7.964], [-5.032, 1.45, -7.958], [-1.258, 3.641, -7.959], [-3.776, -0.729, -7.957], [0.002, 1.453, -6.423], [-2.526, 1.454, -6.424], [-1.261, 3.639, -6.42], [-5.037, 1.453, -6.416], [-3.782, -0.727, -6.417], [-1.262, 2.18, -5.911], [-2.522, 0.002, -5.905], [-3.779, 2.18, -5.902], [-0.003, 4.362, -5.904], [-5.039, -0.0, -5.903], [-1.262, 2.18, -4.369], [-2.522, -0.0, -4.365], [-3.779, 2.182, -4.366], [-6.295, 2.181, -4.365], [-5.039, 0.002, -4.364], [-5.037, -1.453, -3.852], [-2.52, 2.907, -3.853], [-3.78, 0.73, -3.853], [-0.005, 2.908, -3.854], [-1.261, 0.726, -3.855], [-5.036, -1.454, -2.313], [-2.518, 2.907, -2.313], [-3.777, 0.727, -2.313], [0.0, 2.907, -2.313], [-1.259, 0.727, -2.313], [-3.777, -0.727, -1.799], [-1.259, 3.634, -1.799], [-2.518, 1.454, -1.799], [-5.036, 1.454, -1.799], [0.0, 1.454, -1.799], [-3.777, -0.727, -0.257], [-1.259, 3.634, -0.257], [-2.518, 1.454, -0.257], [-5.036, 1.454, -0.257], [0.0, 1.454, -0.257], [-2.518, 0.0, 0.257], [0.0, 4.361, 0.257], [-1.259, 2.18, 0.257], [-3.777, 2.18, 0.257], [-5.036, 0.0, 0.257], [-2.518, 0.0, 1.799], [0.0, 4.361, 1.799], [-1.259, 2.18, 1.799], [-3.777, 2.18, 1.799], [-5.036, 0.0, 1.799], [-1.259, 0.727, 2.313], [-5.036, -1.454, 2.313], [0.0, 2.907, 2.313], [-2.518, 2.907, 2.313], [-3.777, 0.727, 2.313], [-1.26, 0.727, 3.852], [-5.038, -1.454, 3.852], [-0.003, 2.908, 3.852], [-2.518, 2.908, 3.853], [-3.78, 0.729, 3.855], [-2.519, 1.454, 4.367], [-0.0, 1.455, 4.366], [-1.26, 3.634, 4.366], [-3.778, -0.726, 4.364], [-5.04, 1.455, 4.367], [-6.3, -0.722, 5.905], [-2.524, 1.455, 5.907], [-1.265, 3.637, 5.902], [-5.039, 1.456, 5.908], [-3.782, -0.728, 5.908], [-6.302, -2.176, 6.417], [-1.265, 2.185, 6.419], [-3.78, 2.177, 6.427], [-5.043, 0.002, 6.421], [-2.518, 0.001, 6.424], [-6.301, -2.176, 7.959], [-3.78, 2.17, 7.964], [-1.264, 2.186, 7.958], [-5.044, 0.0, 7.961], [-2.519, 0.002, 7.965], [-5.036, -1.458, 8.462], [-2.525, 2.905, 8.461], [-6.303, 0.74, 8.482], [-1.258, 0.743, 8.484], [-3.782, 0.703, 8.497], [-5.026, -1.496, 9.867], [-2.544, 2.861, 9.86], [-3.786, 0.561, 9.869], [-6.309, 0.84, 9.899], [-1.26, 0.84, 9.907], [-3.783, 1.971, 10.94], [-6.098, -0.582, 11.029], [-1.48, 3.766, 11.037], [-3.579, 2.05, 13.309], [-6.044, -1.097, 13.511], [-1.206, 3.358, 13.576], [-3.684, -0.076, 14.479], [-6.159, -0.086, 15.964], [-2.332, -1.162, 16.431], [-3.772, 1.136, 16.805], [0.05, -0.015, 17.332], [-2.471, 0.011, 18.774], [-4.932, 0.938, 19.701]]}, "structure_relaxed_in_r2scan": {"lattice_angstrom": [[0.0, 4.361, 0.0], [-6.294, -2.18, 0.0], [-1.086, -1.753, 33.479]], "species": ["Ga", "Ga", "Ga", "Ga", "Ga", "O", "O", "O", "O", "O", "C", "C", "C", "C", "C", "C", "C", "C", "C", "C", "C", "C", "C", "C", "C", "C", "C", "C", "C", "C", "C", "C", "C", "C", "C", "C", "C", "C", "C", "C", "C", "C", "C", "C", "C", "C", "C", "C", "C", "C", "C", "C", "C", "C", "C", "C", "C", "C", "C", "C", "C", "C", "C", "C", "C", "C", "C", "C", "C", "C", "C", "C", "C", "C", "C", "C", "C", "C", "C", "C", "C", "C", "C", "C", "C", "C", "C", "C", "C", "C", "C", "C", "C", "C", "C", "C", "C", "C", "C", "C", "O", "O", "O", "O", "O", "Ga", "Ga", "Ga", "Ga", "Ga", "Ga", "Ga", "Ga", "Ga", "Ga", "Ga", "Ga", "Ga"], "cartesian_positions_angstrom": [[-5.3, 0.174, -13.605], [-1.258, 3.78, -13.362], [-3.573, 2.04, -11.007], [-5.256, -0.154, -11.063], [-1.262, 3.841, -10.961], [-3.79, 0.608, -9.9], [-5.033, -1.557, -9.899], [-1.261, 0.885, -9.875], [-2.496, 2.955, -9.861], [-0.017, 2.952, -9.878], [-1.261, 0.745, -8.503], [-3.786, 0.711, -8.487], [-5.033, -1.463, -8.488], [-2.516, 2.912, -8.467], [-6.298, 0.73, -8.475], [-2.523, 1.452, -7.973], [-6.294, -0.727, -7.973], [-5.039, 1.452, -7.966], [-1.26, 3.64, -7.97], [-3.779, -0.73, -7.959], [0.004, 1.455, -6.427], [-2.523, 1.452, -6.428], [-1.256, 3.638, -6.428], [-5.033, 1.454, -6.424], [-3.777, -0.728, -6.42], [-1.26, 2.181, -5.915], [-2.516, 0.0, -5.91], [-3.776, 2.18, -5.908], [0.002, 4.362, -5.911], [-5.034, 0.001, -5.91], [-1.255, 2.18, -4.369], [-2.515, 0.001, -4.369], [-3.773, 2.18, -4.368], [-6.291, 2.185, -4.369], [-5.034, 0.002, -4.37], [-5.03, -1.452, -3.854], [-2.514, 2.908, -3.855], [-3.774, 0.727, -3.853], [0.003, 2.911, -3.855], [-1.257, 0.727, -3.854], [-5.036, -1.454, -2.313], [-2.518, 2.907, -2.313], [-3.777, 0.727, -2.313], [0.0, 2.907, -2.313], [-1.259, 0.727, -2.313], [-3.777, -0.727, -1.799], [-1.259, 3.634, -1.799], [-2.518, 1.454, -1.799], [-5.036, 1.454, -1.799], [0.0, 1.454, -1.799], [-3.777, -0.727, -0.257], [-1.259, 3.634, -0.257], [-2.518, 1.454, -0.257], [-5.036, 1.454, -0.257], [0.0, 1.454, -0.257], [-2.518, 0.0, 0.257], [0.0, 4.361, 0.257], [-1.259, 2.18, 0.257], [-3.777, 2.18, 0.257], [-5.036, 0.0, 0.257], [-2.518, 0.0, 1.799], [0.0, 4.361, 1.799], [-1.259, 2.18, 1.799], [-3.777, 2.18, 1.799], [-5.036, 0.0, 1.799], [-1.259, 0.727, 2.313], [-5.036, -1.454, 2.313], [0.0, 2.907, 2.313], [-2.518, 2.907, 2.313], [-3.777, 0.727, 2.313], [-1.257, 0.727, 3.852], [-5.034, -1.452, 3.852], [0.003, 2.91, 3.852], [-2.516, 2.908, 3.855], [-3.775, 0.726, 3.854], [-2.516, 1.453, 4.367], [0.002, 1.456, 4.363], [-1.256, 3.635, 4.367], [-3.776, -0.727, 4.372], [-5.032, 1.455, 4.367], [-6.294, -0.724, 5.903], [-2.516, 1.453, 5.909], [-1.256, 3.635, 5.907], [-5.035, 1.457, 5.909], [-3.776, -0.725, 5.916], [-6.294, -2.176, 6.421], [-1.256, 2.183, 6.419], [-3.776, 2.177, 6.425], [-5.04, 0.004, 6.425], [-2.512, 0.001, 6.426], [-6.291, -2.168, 7.962], [-3.775, 2.179, 7.965], [-1.253, 2.193, 7.958], [-5.035, 0.004, 7.97], [-2.513, 0.005, 7.97], [-5.03, -1.452, 8.473], [-2.521, 2.905, 8.464], [-6.293, 0.747, 8.483], [-1.252, 0.751, 8.482], [-3.775, 0.713, 8.5], [-5.017, -1.487, 9.874], [-2.534, 2.864, 9.858], [-3.775, 0.579, 9.874], [-6.296, 0.838, 9.894], [-1.246, 0.85, 9.895], [-3.775, 1.985, 10.955], [-6.075, -0.565, 11.056], [-1.465, 3.781, 11.002], [-3.804, 2.069, 13.354], [-6.059, -0.877, 13.592], [-1.183, 3.546, 13.441], [-3.494, -0.07, 14.503], [-6.266, -0.136, 16.095], [-2.395, -1.27, 16.645], [-3.793, 1.013, 16.819], [0.074, -0.105, 17.355], [-2.664, -0.193, 18.962], [-4.974, 0.546, 20.036]]}}, {"contact_face": "(021)", "contact_strains_percent": [6.6, -2.4], "area_angstrom2": 27.4, "formula": "C90Ga18O10", "electron_barrier_eV": 3.7, "hole_barrier_eV": 1.59, "interface_energy_J_per_m2": -3.85, "k_mesh": [6, 4, 1], "largest_force_eV_per_angstrom": 0.285, "relaxation_settled": true, "thickest_mixed_layer_angstrom": 0.0, "contact_atoms": 18, "contact_atoms_over_3.6_angstrom_from_the_semiconductors": 12, "structure_from_the_learned_potential": {"lattice_angstrom": [[0.0, 4.361, 0.0], [-6.294, -2.18, 0.0], [-1.436, -2.562, 33.071]], "species": ["Ga", "Ga", "Ga", "Ga", "Ga", "O", "O", "O", "O", "O", "C", "C", "C", "C", "C", "C", "C", "C", "C", "C", "C", "C", "C", "C", "C", "C", "C", "C", "C", "C", "C", "C", "C", "C", "C", "C", "C", "C", "C", "C", "C", "C", "C", "C", "C", "C", "C", "C", "C", "C", "C", "C", "C", "C", "C", "C", "C", "C", "C", "C", "C", "C", "C", "C", "C", "C", "C", "C", "C", "C", "C", "C", "C", "C", "C", "C", "C", "C", "C", "C", "C", "C", "C", "C", "C", "C", "C", "C", "C", "C", "C", "C", "C", "C", "C", "C", "C", "C", "C", "C", "O", "O", "O", "O", "O", "Ga", "Ga", "Ga", "Ga", "Ga", "Ga", "Ga", "Ga", "Ga", "Ga", "Ga", "Ga", "Ga"], "cartesian_positions_angstrom": [[-5.426, 1.997, -13.306], [-2.082, -0.183, -13.379], [-0.186, 1.588, -11.039], [-4.826, 1.59, -10.972], [-2.512, -0.223, -10.956], [0.006, 3.018, -9.896], [-5.034, -1.325, -9.885], [-1.272, 0.688, -9.874], [-3.738, 0.674, -9.855], [-2.518, 2.744, -9.854], [-6.293, 0.748, -8.476], [-5.038, -1.425, -8.471], [-2.519, 2.89, -8.479], [-1.261, 0.723, -8.463], [-3.762, 0.724, -8.449], [-5.029, 1.466, -7.968], [-0.003, 1.465, -7.962], [-1.261, 3.635, -7.95], [-3.775, -0.724, -7.946], [-2.512, 1.452, -7.937], [-0.004, 1.46, -6.415], [-5.038, 1.458, -6.419], [-3.78, -0.726, -6.411], [-1.26, 3.634, -6.408], [-2.517, 1.452, -6.406], [-5.039, 0.004, -5.905], [0.0, 0.005, -5.906], [-3.778, 2.181, -5.902], [-2.521, -0.002, -5.894], [-1.259, 2.182, -5.898], [-3.78, 2.18, -4.365], [-5.036, -0.0, -4.365], [-6.294, -2.177, -4.367], [-2.519, -0.002, -4.358], [-1.261, 2.18, -4.362], [-5.037, -1.454, -3.852], [-2.521, 2.905, -3.851], [-3.778, 0.728, -3.852], [-0.001, 2.909, -3.856], [-1.259, 0.726, -3.852], [-5.036, -1.454, -2.313], [-2.518, 2.907, -2.313], [-3.777, 0.727, -2.313], [0.0, 2.907, -2.313], [-1.259, 0.727, -2.313], [-3.777, -0.727, -1.799], [-1.259, 3.634, -1.799], [-2.518, 1.454, -1.799], [-5.036, 1.454, -1.799], [0.0, 1.454, -1.799], [-3.777, -0.727, -0.257], [-1.259, 3.634, -0.257], [-2.518, 1.454, -0.257], [-5.036, 1.454, -0.257], [0.0, 1.454, -0.257], [-2.518, 0.0, 0.257], [0.0, 4.361, 0.257], [-1.259, 2.18, 0.257], [-3.777, 2.18, 0.257], [-5.036, 0.0, 0.257], [-2.518, 0.0, 1.799], [0.0, 4.361, 1.799], [-1.259, 2.18, 1.799], [-3.777, 2.18, 1.799], [-5.036, 0.0, 1.799], [-1.259, 0.727, 2.313], [-5.036, -1.454, 2.313], [0.0, 2.907, 2.313], [-2.518, 2.907, 2.313], [-3.777, 0.727, 2.313], [-1.256, 0.724, 3.851], [-5.032, -1.458, 3.851], [0.004, 2.905, 3.858], [-2.512, 2.907, 3.851], [-3.773, 0.722, 3.853], [-3.775, -0.732, 4.363], [-2.515, 1.453, 4.365], [-5.03, 1.451, 4.37], [-1.255, 3.634, 4.371], [0.004, 1.446, 4.367], [-2.514, 1.452, 5.902], [-3.775, -0.731, 5.899], [-1.253, 3.632, 5.908], [-5.03, 1.452, 5.911], [-6.287, -0.732, 5.908], [-2.518, -0.002, 6.414], [-1.254, 2.178, 6.419], [-3.771, 2.181, 6.426], [0.005, 4.355, 6.427], [-5.029, -0.006, 6.424], [-2.516, 0.001, 7.944], [-1.254, 2.179, 7.957], [-3.772, 2.177, 7.968], [-6.294, 2.172, 7.974], [-5.025, -0.011, 7.974], [-1.266, 0.729, 8.457], [-3.767, 0.728, 8.476], [-2.512, 2.925, 8.487], [-6.286, 0.704, 8.476], [-5.033, -1.473, 8.487], [-2.5, 3.071, 9.861], [-3.756, 0.77, 9.888], [-1.276, 0.781, 9.864], [-6.287, 0.604, 9.892], [-5.022, -1.56, 9.911], [-2.507, 1.676, 10.957], [-0.186, 4.232, 10.984], [-4.846, -0.123, 11.056], [-2.9, 1.614, 13.377], [-5.838, 1.629, 13.305], [-4.454, -0.556, 13.663], [-1.777, -0.608, 14.455], [-2.056, 1.568, 15.985], [-5.58, -0.552, 16.039], [-0.819, 3.757, 17.056], [-4.332, 1.642, 17.09], [-4.636, -0.536, 18.618], [-1.959, -0.564, 19.446]]}, "structure_relaxed_in_r2scan": {"lattice_angstrom": [[0.0, 4.361, 0.0], [-6.294, -2.18, 0.0], [-1.519, -2.614, 33.305]], "species": ["Ga", "Ga", "Ga", "Ga", "Ga", "O", "O", "O", "O", "O", "C", "C", "C", "C", "C", "C", "C", "C", "C", "C", "C", "C", "C", "C", "C", "C", "C", "C", "C", "C", "C", "C", "C", "C", "C", "C", "C", "C", "C", "C", "C", "C", "C", "C", "C", "C", "C", "C", "C", "C", "C", "C", "C", "C", "C", "C", "C", "C", "C", "C", "C", "C", "C", "C", "C", "C", "C", "C", "C", "C", "C", "C", "C", "C", "C", "C", "C", "C", "C", "C", "C", "C", "C", "C", "C", "C", "C", "C", "C", "C", "C", "C", "C", "C", "C", "C", "C", "C", "C", "C", "O", "O", "O", "O", "O", "Ga", "Ga", "Ga", "Ga", "Ga", "Ga", "Ga", "Ga", "Ga", "Ga", "Ga", "Ga", "Ga"], "cartesian_positions_angstrom": [[-5.261, 1.918, -13.372], [-1.978, -0.284, -13.406], [-0.194, 1.576, -11.043], [-4.83, 1.589, -10.995], [-2.515, -0.244, -10.988], [0.015, 3.005, -9.902], [-5.044, -1.338, -9.89], [-1.277, 0.669, -9.885], [-3.747, 0.663, -9.879], [-2.516, 2.733, -9.864], [-6.288, 0.739, -8.486], [-5.038, -1.44, -8.481], [-2.516, 2.881, -8.495], [-1.262, 0.714, -8.48], [-3.765, 0.714, -8.473], [-5.026, 1.455, -7.981], [-0.002, 1.455, -7.979], [-1.258, 3.626, -7.969], [-3.772, -0.735, -7.964], [-2.513, 1.442, -7.955], [-0.002, 1.452, -6.427], [-5.032, 1.453, -6.429], [-3.773, -0.734, -6.422], [-1.26, 3.627, -6.423], [-2.517, 1.445, -6.42], [-5.034, -0.003, -5.914], [0.001, -0.005, -5.911], [-3.773, 2.175, -5.907], [-2.516, -0.005, -5.905], [-1.26, 2.175, -5.909], [-3.776, 2.175, -4.368], [-5.034, -0.005, -4.37], [-6.294, -2.187, -4.366], [-2.515, -0.008, -4.366], [-1.256, 2.176, -4.369], [-5.034, -1.459, -3.854], [-2.515, 2.899, -3.853], [-3.775, 0.722, -3.854], [0.002, 2.9, -3.853], [-1.257, 0.724, -3.854], [-5.036, -1.454, -2.313], [-2.518, 2.907, -2.313], [-3.777, 0.727, -2.313], [0.0, 2.907, -2.313], [-1.259, 0.727, -2.313], [-3.777, -0.727, -1.799], [-1.259, 3.634, -1.799], [-2.518, 1.454, -1.799], [-5.036, 1.454, -1.799], [0.0, 1.454, -1.799], [-3.777, -0.727, -0.257], [-1.259, 3.634, -0.257], [-2.518, 1.454, -0.257], [-5.036, 1.454, -0.257], [0.0, 1.454, -0.257], [-2.518, 0.0, 0.257], [0.0, 4.361, 0.257], [-1.259, 2.18, 0.257], [-3.777, 2.18, 0.257], [-5.036, 0.0, 0.257], [-2.518, 0.0, 1.799], [0.0, 4.361, 1.799], [-1.259, 2.18, 1.799], [-3.777, 2.18, 1.799], [-5.036, 0.0, 1.799], [-1.259, 0.727, 2.313], [-5.036, -1.454, 2.313], [0.0, 2.907, 2.313], [-2.518, 2.907, 2.313], [-3.777, 0.727, 2.313], [-1.257, 0.728, 3.853], [-5.033, -1.454, 3.853], [-0.001, 2.908, 3.852], [-2.517, 2.908, 3.852], [-3.776, 0.728, 3.852], [-3.774, -0.726, 4.365], [-2.516, 1.455, 4.365], [-5.036, 1.452, 4.366], [-1.257, 3.635, 4.366], [0.004, 1.454, 4.366], [-2.513, 1.457, 5.902], [-3.772, -0.726, 5.902], [-1.258, 3.634, 5.905], [-5.03, 1.455, 5.909], [-6.289, -0.726, 5.909], [-2.515, 0.005, 6.414], [-1.254, 2.182, 6.422], [-3.769, 2.184, 6.422], [0.002, 4.356, 6.426], [-5.026, -0.002, 6.424], [-2.512, 0.008, 7.948], [-1.253, 2.184, 7.964], [-3.77, 2.185, 7.966], [-6.292, 2.175, 7.978], [-5.023, -0.007, 7.972], [-1.26, 0.734, 8.472], [-3.764, 0.734, 8.475], [-2.511, 2.93, 8.492], [-6.28, 0.706, 8.482], [-5.032, -1.468, 8.488], [-2.515, 3.074, 9.861], [-3.749, 0.787, 9.878], [-1.277, 0.775, 9.878], [-6.268, 0.603, 9.89], [-5.036, -1.557, 9.899], [-2.5, 1.689, 10.982], [-0.182, 4.215, 10.996], [-4.803, -0.14, 11.041], [-3.037, 1.753, 13.398], [-6.066, 1.788, 13.389], [-4.676, -0.385, 13.549], [-2.011, -0.474, 14.508], [-2.122, 1.687, 16.106], [-5.628, -0.638, 16.141], [-0.894, 3.831, 17.145], [-4.395, 1.517, 17.182], [-4.542, -0.677, 18.787], [-1.869, -0.72, 19.729]]}}, {"contact_face": "(001)", "contact_strains_percent": [-0.6, -2.4], "area_angstrom2": 32.9, "formula": "C120Ga26O12", "electron_barrier_eV": 4.21, "hole_barrier_eV": 1.08, "interface_energy_J_per_m2": -3.45, "k_mesh": [6, 4, 1], "largest_force_eV_per_angstrom": 0.141, "relaxation_settled": true, "thickest_mixed_layer_angstrom": 0.0, "contact_atoms": 26, "contact_atoms_over_3.6_angstrom_from_the_semiconductors": 20, "structure_from_the_learned_potential": {"lattice_angstrom": [[0.0, 4.361, 0.0], [-7.553, 0.0, 0.0], [2.39, 1.544, 37.901]], "species": ["Ga", "Ga", "Ga", "Ga", "Ga", "Ga", "Ga", "O", "O", "O", "O", "O", "O", "C", "C", "C", "C", "C", "C", "C", "C", "C", "C", "C", "C", "C", "C", "C", "C", "C", "C", "C", "C", "C", "C", "C", "C", "C", "C", "C", "C", "C", "C", "C", "C", "C", "C", "C", "C", "C", "C", "C", "C", "C", "C", "C", "C", "C", "C", "C", "C", "C", "C", "C", "C", "C", "C", "C", "C", "C", "C", "C", "C", "C", "C", "C", "C", "C", "C", "C", "C", "C", "C", "C", "C", "C", "C", "C", "C", "C", "C", "C", "C", "C", "C", "C", "C", "C", "C", "C", "C", "C", "C", "C", "C", "C", "C", "C", "C", "C", "C", "C", "C", "C", "C", "C", "C", "C", "C", "C", "C", "C", "C", "C", "C", "C", "C", "C", "C", "C", "C", "C", "C", "O", "O", "O", "O", "O", "O", "Ga", "Ga", "Ga", "Ga", "Ga", "Ga", "Ga", "Ga", "Ga", "Ga", "Ga", "Ga", "Ga", "Ga", "Ga", "Ga", "Ga", "Ga", "Ga"], "cartesian_positions_angstrom": [[-6.906, 2.256, -13.516], [-5.53, 4.308, -13.321], [-3.031, 3.102, -13.102], [-1.634, 1.042, -13.106], [-0.03, 1.648, -10.951], [-5.13, 4.246, -10.923], [-2.385, 4.22, -10.901], [-3.754, 0.724, -9.925], [-5.032, 2.798, -9.885], [-6.322, 0.773, -9.874], [-7.547, 3.065, -9.873], [-2.5, 2.785, -9.85], [-1.228, 0.751, -9.831], [-5.032, 2.903, -8.515], [0.007, 2.939, -8.494], [-2.506, 2.898, -8.485], [-3.772, 0.715, -8.499], [-6.298, 0.745, -8.468], [-1.25, 0.736, -8.438], [-5.029, 1.459, -7.971], [-3.772, 3.63, -7.97], [0.004, 1.474, -7.953], [-6.285, 3.646, -7.966], [-2.517, 1.452, -7.949], [-1.251, 3.64, -7.944], [-5.026, 1.454, -6.431], [0.01, 1.463, -6.419], [-6.286, 3.642, -6.43], [-3.771, 3.635, -6.43], [-2.518, 1.454, -6.417], [-1.255, 3.638, -6.414], [0.008, 0.005, -5.904], [-6.283, 2.187, -5.91], [-5.028, 4.365, -5.907], [-1.253, 2.182, -5.902], [-3.774, 2.184, -5.906], [-2.516, 0.003, -5.901], [0.003, 0.003, -4.365], [-6.289, 2.184, -4.367], [-5.034, 0.006, -4.367], [-1.255, 2.182, -4.364], [-3.776, 2.181, -4.365], [-2.519, 4.363, -4.363], [-3.776, 0.728, -3.848], [-5.033, 2.915, -3.851], [-1.257, 0.727, -3.851], [-2.515, 2.908, -3.85], [-6.292, 0.729, -3.853], [-7.549, 2.912, -3.85], [-3.777, 0.727, -2.313], [-5.036, 2.907, -2.313], [-1.259, 0.727, -2.313], [-2.518, 2.907, -2.313], [-6.294, 0.727, -2.313], [-7.553, 2.907, -2.313], [-2.518, 1.454, -1.799], [-3.777, 3.634, -1.799], [0.0, 1.454, -1.799], [-1.259, 3.634, -1.799], [-5.036, 1.454, -1.799], [-6.294, 3.634, -1.799], [-2.518, 1.454, -0.257], [-3.777, 3.634, -0.257], [0.0, 1.454, -0.257], [-1.259, 3.634, -0.257], [-5.036, 1.454, -0.257], [-6.294, 3.634, -0.257], [-1.259, 2.18, 0.257], [-2.518, 4.361, 0.257], [-6.294, 2.18, 0.257], [0.0, 4.361, 0.257], [-3.777, 2.18, 0.257], [-5.036, 4.361, 0.257], [-1.259, 2.18, 1.799], [-2.518, 4.361, 1.799], [-6.294, 2.18, 1.799], [0.0, 4.361, 1.799], [-3.777, 2.18, 1.799], [-5.036, 4.361, 1.799], [0.0, 2.907, 2.313], [-1.259, 0.727, 2.313], [-5.036, 2.907, 2.313], [-6.294, 0.727, 2.313], [-2.518, 2.907, 2.313], [-3.777, 0.727, 2.313], [0.002, 2.906, 3.848], [-1.256, 0.727, 3.851], [-5.035, 2.907, 3.851], [-6.292, 0.725, 3.85], [-2.516, 2.91, 3.852], [-3.777, 0.722, 3.852], [-7.55, 1.454, 4.36], [-6.294, 3.633, 4.363], [-1.254, 3.633, 4.363], [-2.517, 1.453, 4.36], [-3.776, 3.629, 4.369], [-5.034, 1.452, 4.363], [0.002, 1.458, 5.898], [-6.296, 3.638, 5.901], [-1.26, 3.636, 5.902], [-2.518, 1.456, 5.903], [-5.033, 1.455, 5.904], [-3.778, 3.637, 5.91], [-7.555, 0.006, 6.411], [-5.039, 4.362, 6.421], [-1.259, 2.182, 6.417], [-6.292, 2.185, 6.415], [-3.777, 2.181, 6.427], [-2.516, 4.362, 6.418], [-0.001, 0.012, 7.945], [-5.038, 4.368, 7.959], [-1.263, 2.189, 7.955], [-6.293, 2.188, 7.952], [-3.776, 2.18, 7.97], [-2.519, 4.364, 7.956], [-7.556, 2.92, 8.457], [-6.297, 0.738, 8.47], [-1.26, 0.733, 8.465], [-3.778, 0.722, 8.479], [-5.034, 2.913, 8.477], [-2.519, 2.913, 8.48], [-0.002, 2.919, 9.985], [-6.296, 0.74, 10.003], [-1.257, 0.737, 9.999], [-3.777, 0.724, 10.017], [-5.036, 2.912, 10.026], [-2.516, 2.914, 10.028], [-6.306, 3.651, 10.508], [-1.25, 3.652, 10.512], [-7.557, 1.482, 10.528], [-5.036, 1.447, 10.553], [-3.774, 3.627, 10.557], [-2.515, 1.447, 10.551], [-0.008, 1.621, 11.894], [-5.037, 1.332, 11.923], [-6.319, 3.687, 11.915], [-2.511, 1.333, 11.919], [-1.225, 3.684, 11.919], [-3.773, 3.61, 11.98], [-2.388, 2.759, 12.984], [-5.15, 2.774, 12.969], [-7.546, 0.235, 13.001], [-5.634, 1.613, 15.208], [-4.192, 3.911, 15.15], [-1.638, 2.528, 15.335], [-0.185, 4.56, 15.509], [-1.939, 1.085, 17.538], [-5.95, 3.19, 17.244], [-7.004, 1.095, 18.135], [-3.22, 3.344, 17.464], [-1.161, 2.008, 20.181], [-4.967, 4.324, 19.472], [0.13, 4.099, 20.508], [-3.692, 2.054, 19.762], [-1.6, 0.631, 22.466], [-5.413, 3.0, 21.869], [-6.42, 0.912, 22.81], [-2.88, 2.887, 22.33]]}, "structure_relaxed_in_r2scan": {"lattice_angstrom": [[0.0, 4.361, 0.0], [-7.553, 0.0, 0.0], [1.943, 1.6, 38.166]], "species": ["Ga", "Ga", "Ga", "Ga", "Ga", "Ga", "Ga", "O", "O", "O", "O", "O", "O", "C", "C", "C", "C", "C", "C", "C", "C", "C", "C", "C", "C", "C", "C", "C", "C", "C", "C", "C", "C", "C", "C", "C", "C", "C", "C", "C", "C", "C", "C", "C", "C", "C", "C", "C", "C", "C", "C", "C", "C", "C", "C", "C", "C", "C", "C", "C", "C", "C", "C", "C", "C", "C", "C", "C", "C", "C", "C", "C", "C", "C", "C", "C", "C", "C", "C", "C", "C", "C", "C", "C", "C", "C", "C", "C", "C", "C", "C", "C", "C", "C", "C", "C", "C", "C", "C", "C", "C", "C", "C", "C", "C", "C", "C", "C", "C", "C", "C", "C", "C", "C", "C", "C", "C", "C", "C", "C", "C", "C", "C", "C", "C", "C", "C", "C", "C", "C", "C", "C", "C", "O", "O", "O", "O", "O", "O", "Ga", "Ga", "Ga", "Ga", "Ga", "Ga", "Ga", "Ga", "Ga", "Ga", "Ga", "Ga", "Ga", "Ga", "Ga", "Ga", "Ga", "Ga", "Ga"], "cartesian_positions_angstrom": [[-6.174, 2.415, -14.25], [-5.314, 4.58, -13.373], [-2.407, 3.626, -13.302], [-0.995, 1.504, -13.221], [-0.034, 1.651, -10.972], [-5.162, 4.259, -10.959], [-2.405, 4.205, -10.94], [-3.772, 0.712, -9.926], [-5.036, 2.812, -9.885], [-6.33, 0.781, -9.868], [-7.552, 3.057, -9.866], [-2.51, 2.784, -9.852], [-1.242, 0.751, -9.855], [-5.04, 2.896, -8.521], [-0.003, 2.927, -8.502], [-2.518, 2.89, -8.499], [-3.777, 0.711, -8.507], [-6.307, 0.737, -8.474], [-1.26, 0.729, -8.466], [-5.036, 1.451, -7.976], [-3.781, 3.63, -7.972], [-0.005, 1.464, -7.961], [-6.297, 3.64, -7.966], [-2.524, 1.447, -7.961], [-1.263, 3.638, -7.954], [-5.033, 1.452, -6.431], [-0.003, 1.459, -6.425], [-6.294, 3.636, -6.429], [-3.779, 3.633, -6.433], [-2.524, 1.451, -6.425], [-1.262, 3.635, -6.424], [-0.0, 0.002, -5.908], [-6.294, 2.182, -5.914], [-5.036, 4.36, -5.911], [-1.262, 2.182, -5.908], [-3.779, 2.181, -5.911], [-2.521, -0.0, -5.907], [0.001, 0.001, -4.368], [-6.294, 2.182, -4.371], [-5.036, 0.0, -4.37], [-1.261, 2.182, -4.368], [-3.779, 2.181, -4.369], [-2.519, 4.361, -4.367], [-3.778, 0.727, -3.854], [-5.037, 2.909, -3.854], [-1.257, 0.728, -3.855], [-2.519, 2.907, -3.852], [-6.294, 0.729, -3.856], [-7.553, 2.909, -3.854], [-3.777, 0.727, -2.313], [-5.036, 2.907, -2.313], [-1.259, 0.727, -2.313], [-2.518, 2.907, -2.313], [-6.294, 0.727, -2.313], [-7.553, 2.907, -2.313], [-2.518, 1.454, -1.799], [-3.777, 3.634, -1.799], [0.0, 1.454, -1.799], [-1.259, 3.634, -1.799], [-5.036, 1.454, -1.799], [-6.294, 3.634, -1.799], [-2.518, 1.454, -0.257], [-3.777, 3.634, -0.257], [0.0, 1.454, -0.257], [-1.259, 3.634, -0.257], [-5.036, 1.454, -0.257], [-6.294, 3.634, -0.257], [-1.259, 2.18, 0.257], [-2.518, 4.361, 0.257], [-6.294, 2.18, 0.257], [0.0, 4.361, 0.257], [-3.777, 2.18, 0.257], [-5.036, 4.361, 0.257], [-1.259, 2.18, 1.799], [-2.518, 4.361, 1.799], [-6.294, 2.18, 1.799], [0.0, 4.361, 1.799], [-3.777, 2.18, 1.799], [-5.036, 4.361, 1.799], [0.0, 2.907, 2.313], [-1.259, 0.727, 2.313], [-5.036, 2.907, 2.313], [-6.294, 0.727, 2.313], [-2.518, 2.907, 2.313], [-3.777, 0.727, 2.313], [-0.001, 2.907, 3.854], [-1.258, 0.729, 3.854], [-5.036, 2.904, 3.854], [-6.295, 0.726, 3.854], [-2.517, 2.907, 3.854], [-3.776, 0.724, 3.856], [-7.551, 1.454, 4.37], [-6.293, 3.633, 4.367], [-1.258, 3.636, 4.366], [-2.517, 1.453, 4.367], [-3.776, 3.629, 4.368], [-5.034, 1.45, 4.369], [0.002, 1.453, 5.911], [-6.29, 3.629, 5.908], [-1.258, 3.634, 5.906], [-2.516, 1.451, 5.91], [-5.033, 1.448, 5.911], [-3.774, 3.628, 5.911], [-7.549, -0.003, 6.419], [-5.031, 4.354, 6.427], [-1.258, 2.181, 6.422], [-6.289, 2.176, 6.426], [-3.775, 2.174, 6.429], [-2.516, 4.358, 6.426], [0.007, -0.002, 7.956], [-5.032, 4.355, 7.97], [-1.256, 2.179, 7.961], [-6.288, 2.18, 7.966], [-3.77, 2.173, 7.976], [-2.513, 4.359, 7.968], [-7.549, 2.907, 8.47], [-6.29, 0.727, 8.479], [-1.25, 0.725, 8.474], [-3.774, 0.715, 8.492], [-5.028, 2.901, 8.491], [-2.512, 2.904, 8.487], [0.008, 2.911, 9.998], [-6.289, 0.727, 10.014], [-1.248, 0.727, 10.006], [-3.77, 0.713, 10.033], [-5.029, 2.899, 10.041], [-2.508, 2.898, 10.034], [-6.294, 3.642, 10.527], [-1.246, 3.642, 10.52], [-7.549, 1.475, 10.541], [-5.032, 1.439, 10.57], [-3.765, 3.615, 10.565], [-2.51, 1.435, 10.563], [0.003, 1.617, 11.9], [-5.031, 1.334, 11.94], [-6.315, 3.674, 11.931], [-2.513, 1.316, 11.922], [-1.23, 3.674, 11.918], [-3.751, 3.59, 11.985], [-2.364, 2.73, 13.003], [-5.13, 2.782, 12.993], [-7.549, 0.222, 13.011], [-5.74, 1.532, 15.338], [-4.405, 3.801, 15.198], [-1.768, 2.525, 15.372], [-0.434, 4.646, 15.47], [-2.076, 1.152, 17.658], [-6.408, 3.268, 17.182], [-7.159, 1.15, 18.34], [-3.308, 3.39, 17.432], [-1.171, 2.251, 20.18], [-5.057, 4.351, 19.316], [-0.041, 4.367, 20.894], [-3.787, 2.093, 19.716], [-1.797, 0.88, 22.788], [-5.458, 3.1, 21.698], [-6.224, 1.101, 23.006], [-2.799, 3.062, 22.022]]}}], "run_times": ["structure search with the learned potential PET-MAD, 6 runs (118 to 166 atoms): 948 to 2,163 s each on 16 vCPUs (AMD EPYC, Intel Xeon).", "r²SCAN relaxation in our DFT code, 4 runs (118 to 158 atoms): 124 to 375 s each on 16 vCPUs (AMD EPYC, Intel Xeon).", "r²SCAN single point in our DFT code, 4 runs (118 to 158 atoms): 104 to 327 s each on 16 vCPUs (AMD EPYC, Intel Xeon)."]}